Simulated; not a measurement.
{"formula": "V3IrPt2", "space_group": "P4/mmm", "property": "electric field gradients and quadrupole couplings", "method": {"name": "r²SCAN", "program": "dft", "known_error": "These runs use the DFT code's usual PAW data, as the ground state did."}, "notes": ["The gradients are for atoms at rest. Vzz is the tensor's principal value of largest size. A coupling is the size of eQVzz/h, for the isotope's tabulated quadrupole moment Q (Stone, IAEA, INDC(NDS)-0833, 2021). A site's number counts its element's sites in the structure's order.", "Spin–orbit coupling is left out, which can move the gradients at and beside Ir and Pt. In our tests it moved some heavy elements' by next to nothing, and Bi's in Bi₂Se₃ by over half.", "The gradients are those of the magnetic state, whose order, uneven filling of the orbitals or slight distortion can give a site a gradient or an asymmetry that the structure's symmetry forbids. Where it makes a site's atoms differ, the largest is given. An NQR line leaves out the hyperfine field of that order, which would split it.", "The remaining notes are on the crystal's structure and ground state.", "r²SCAN can give a metal moments that are too large, or that the real one lacks, and can choose the wrong order."], "caution": "Some of these results are doubtful; see the notes after them.", "structure": {"cell": {"a": 2.718, "c": 11.405}, "sites": [["V", "1a", 0, 0, 0], ["V", "2g", 0, 0, 0.34], ["Ir", "1d", 0.5, 0.5, 0.5], ["Pt", "2h", 0.5, 0.5, 0.1678]], "relaxed_in": "r²SCAN", "starting_structure": "a calculated one from the Alexandria database"}, "values": {"sites": {"V1": {"Vzz_1e21_V_per_m2": 2.72, "asymmetry": 0.0, "isotope": "51V", "quadrupole_coupling_size_MHz": 3.42, "highest_NQR_line_MHz": 0.732}, "V2": {"Vzz_1e21_V_per_m2": 2.81, "asymmetry": 0.0, "isotope": "51V", "quadrupole_coupling_size_MHz": 3.53, "highest_NQR_line_MHz": 0.756}, "Ir": {"Vzz_1e21_V_per_m2": 7.16, "asymmetry": 0.0, "Vzz_axis": "along c", "isotope": "191Ir", "quadrupole_coupling_size_MHz": 141, "highest_NQR_line_MHz": 70.6}, "Pt": {"Vzz_1e21_V_per_m2": null}}}, "ground_state": {"method": "r²SCAN", "program": "dft", "energy_above_hull_meV_per_atom": 41, "magnetic_order": "antiferromagnetic", "kind_of_order_is_decided_in_this_method": false}, "notes_on_the_results": {"notes": ["In 10²¹ V/m², Vzz comes out as −0.87 (asymmetry 0.00) at Pt. That isn't given as a value, since it changes much with the k-points.", "By Löwdin's projections in the DFT code, Ir's d orbitals hold 7.93 electrons, and dxy + dx²−y² − (dxz + dyz)/2 − dz² is −0.01, with z along the axis of Vzz. These counts move charge from anions to cations, so they compare only between sites with like neighbours, and to about 0.03 electron. A positive imbalance makes Vzz more positive, but uneven p orbitals, which aren't counted, often outweigh it.", "The gradient at Ir is less sure than the known error says.", "At V1 and V2, a coarser mesh of k-points may change the gradient by up to a quarter, or by 0.04 × 10²¹ V/m² where it is small.", "The remaining notes are on the crystal's structure and ground state.", "Another structure of this formula, one from Alexandria in space group Imma, lies 9 meV per atom below the crystal."]}, "run_times": {"this_property": ["r²SCAN single point with electric field gradients (12 atoms, 1,152 k-points, spin-polarised): 3.5 min on 4 vCPUs (Intel Xeon).", "r²SCAN single point with electric field gradients on a coarser k-mesh as a check (12 atoms, 486 k-points, spin-polarised): 2.4 min on 4 vCPUs (Intel Xeon).", "r²SCAN single point (12 atoms, 486 k-points, spin-polarised): 34 s on 16 vCPUs (Intel Xeon).", "Together these used 33 vCPU-minutes."]}}